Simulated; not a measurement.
{"formula": "Li3HoSb2", "space_group": "P-3m1", "property": "surface energy and work function", "of": {"face": "(1 0 -1 0)", "termination": "Li (out of LiSb), with Sb (out of LiSb) at 1.30 Å and LiHo at 2.61 Å beneath it as cut"}, "method": {"name": "r²SCAN on a slab", "program": "our DFT code", "known_error": "In our r²SCAN tests, work functions were 0.2 eV too low on average and up to 0.7 (37 faces of 16 crystals), and five elements' mean surface energies within 21% of measurement; compounds' are untested."}, "notes": ["The surface stress is rough: in our test on one face of a metal, it went from 0.8 to 1.9 N/m with the mesh and the thickness.", "The cut isn't flat, but goes round some atoms.", "The cut breaks 18.6 Li–Sb (2.72 to 3.18 Å), 12.4 Li–Ho (3.63 Å), 12.4 Li–Li (2.81 Å) and 6.2 Ho–Sb (3.15 Å) bonds per nm², for the two new faces together.", "The slab is bare and stoichiometric. A learned potential (PET-OMat) chose its cut and starting positions, from which r²SCAN relaxed it. A reconstruction may have been missed, and no other thickness was tried.", "The values leave out spin–orbit coupling.", "The remaining notes are on the crystal's structure and ground state.", "Ho is calculated as trivalent, with its 4f electrons held in the core, so their moment and levels are left out. Its PAW file is pslibrary's, regenerated with an added f projector that was set by agreement with VASP.", "The ground state's values with spin–orbit coupling are our DFT code's without it, plus the changes that VASP finds in r²SCAN, since our DFT code can't add it with our PAW files that hold 4f electrons in the core."], "caution": "Some of these results are doubtful; see the notes after them.", "values": {"surface_energy_J_per_m2": 0.77, "work_function_eV": null, "tensile_surface_stress_averaged_over_directions_N_per_m": 0.7, "outer_atoms_move_out_from_slab_middle_A": {"Li": 0.1}}, "structure": {"cell": {"a": 4.519, "c": 7.15}, "sites": [["Li", "1a", 0, 0, 0], ["Li", "2d", "1/3", "2/3", 0.1478], ["Ho", "1b", 0, 0, 0.5], ["Sb", "2d", "1/3", "2/3", 0.7469]], "relaxed_in": "r²SCAN", "starting_structure": "a calculated one from the Materials Project", "slab": {"atoms": 24, "thickness_A": 15.7, "surface_cell": {"a": 4.52, "b": 7.15, "gamma": 90.0}}}, "ground_state": {"method": "r²SCAN", "program": "our DFT code", "energy_above_hull_meV_per_atom": 0, "magnetic_order_without_4f_moments": "none"}, "notes_on_the_results": {"notes": ["The crystal has next to no gap, but the slab has one of 0.41 eV, and its Fermi level is taken at the middle of that. So its levels are unreliable, and aren't given as values.", "The remaining notes are on the crystal's structure and ground state.", "The ground state's bands, in r²SCAN, touch or overlap only slightly, and that functional can close a real gap."]}, "run_times": {"this_property": ["The learned potential PET-OMat, first guess at the structure, which DFT may not use (6 atoms): 6 s on 4 vCPUs (AMD EPYC).", "The learned potential PET-OMat, screening and relaxations of candidate slabs, 3 runs (at most 112 atoms): from 36 s (1 face) to 3.9 min (13 faces) on 16 vCPUs (AMD EPYC), summing to 6.0 min.", "Our DFT code, r²SCAN relaxation in a fixed cell, 4 runs (cell with vacuum): from 23 s (24 atoms, 40 k-points, 4 steps) to 79 s (60 atoms, 20 k-points, 4 steps) on 16 vCPUs (AMD EPYC), summing to 3.3 min.", "Our DFT code, r²SCAN single point, 6 runs: from 18 s (12 atoms, 840 k-points) to 2.0 min (60 atoms, 42 k-points, cell with vacuum) on 16 vCPUs (AMD EPYC), summing to 5.2 min.", "Our DFT code, r²SCAN single point, 2 runs (6 atoms): 61 s (1,596 k-points) and 63 s (1,632 k-points) on 4 vCPUs (AMD EPYC).", "Our DFT code, r²SCAN single point with band energies, 3 runs (cell with vacuum): from 41 s (24 atoms, 84 k-points, bands at 22 k-points) to 2.6 min (60 atoms, 42 k-points, bands at 17 k-points) on 16 vCPUs (AMD EPYC), summing to 4.0 min.", "Together these used 5.1 vCPU-hours.", "These runs were for 4 cuts of its faces together."]}}